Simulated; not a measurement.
{"formula": "BaCuScTe3", "space_group": "Cmcm", "property": "Seebeck coefficient against doping and temperature", "of": {"carriers": "electrons"}, "method": {"name": "Boltzmann equation at a constant relaxation time, on r²SCAN's bands with spin–orbit coupling and without rVV10", "program": "The DFT code and BoltzTraP2 26.3.1", "known_error": "In our tests on 18 doped crystals with gaps under 1 eV in r²SCAN, it missed 76 measured coefficients by 24 μV/K in the median, and nine in ten by under 100. Our checks add no k-points between the lines that a note describes, so a value can occasionally be off by several times what they show, above all where many bands cross near an edge, as in a supercell."}, "notes": ["The undoped values hang on the gap, and the coefficient above all on the assumption that electrons and holes have the same relaxation time. At 300 K they hold only for a perfect crystal, since a real one's defects can outnumber so few carriers.", "Each mass is that of one parabolic band with as many electrons and the same conductivity or Seebeck coefficient. Those are of the electrons alone, and count the undoped crystal's own among them.", "The values without an axis are for grains of all orientations side by side.", "While one sign of carrier conducts, the coefficient depends on how the relaxation time changes with energy, and not on its length. The second set of values has scattering in proportion to the density of states, which in doped crystals missed measurements by more, nearly always falling short, and sometimes had the wrong sign.", "The highest power factor is sought among the dopings of 10¹⁷ to 10²¹ per cm³ that give the coefficient the carriers' own sign, and leave the Fermi level within 0.5 eV of the gap.", "Doping only moves the Fermi level in the static crystal's bands, which is crude at 10²¹ per cm³. Phonon drag and polarons are left out, and whether the crystal can be so doped or so heated isn't calculated.", "The remaining notes are on the crystal's structure and ground state.", "r²SCAN+rVV10 puts Cu's and Ag's filled d levels too high, so such a compound's gap is typically 0.6 to 1.1 eV too narrow, and can close.", "With spin–orbit coupling a gap in r²SCAN+rVV10 is usually too narrow, so it needn't be nearer the real one than the gap without."], "caution": "Some of these results are doubtful; see the notes after them.", "values": {"net_doping_per_cm3": [1e+18, 1e+19, 1e+20, 1e+21], "seebeck_coefficient_microvolt_per_K": {"300 K": [-432, -250, -92, -29], "600 K": [-10, -275, -162, -57], "900 K": [27, -80, -204, -81]}, "seebeck_coefficient_with_scattering_by_density_of_states_microvolt_per_K": {"300 K": [-367, -204, -56, -4], "600 K": [128, -157, -105, -7], "900 K": [97, 36, -123, -15]}, "seebeck_coefficient_by_axis_microvolt_per_K": {"a": {"300 K": [-435, -251, -95, -36], "600 K": [-66, -294, -170, -67], "900 K": [-42, -144, -220, -90]}, "b": {"300 K": [-436, -250, -89, 4], "600 K": [-50, -277, -145, -3], "900 K": [32, -71, -171, -18]}, "c": {"300 K": [-420, -246, -86, null], "600 K": [137, -210, -147, null], "900 K": [166, 75, -171, null]}}, "conductivity_over_relaxation_time_1e18_per_ohm_m_s": {"300 K": [0.048, 0.47, 4.4, 31], "600 K": [0.26, 0.5, 4.2, 30], "900 K": [1.1, 1.1, 3.9, 28]}, "conductivity_over_relaxation_time_by_axis_1e18_per_ohm_m_s": {"a": {"300 K": [0.088, 0.87, 8.3, 72], "600 K": [0.45, 0.93, 8.1, 70], "900 K": [1.8, 2.0, 7.9, 66]}, "b": {"300 K": [0.029, 0.28, 2.7, 9.2], "600 K": [0.14, 0.29, 2.4, 8.8], "900 K": [0.55, 0.57, 2.0, 8.1]}, "c": {"300 K": [0.027, 0.26, 2.3, null], "600 K": [0.21, 0.28, 2.1, null], "900 K": [0.88, 0.77, 1.9, null]}}, "undoped_seebeck_coefficient_microvolt_per_K": {"300 K": 137, "600 K": 59, "900 K": 40}, "undoped_seebeck_coefficient_with_scattering_by_density_of_states_microvolt_per_K": {"300 K": 336, "600 K": 163, "900 K": 103}, "undoped_seebeck_coefficient_by_axis_microvolt_per_K": {"a": {"300 K": 88, "600 K": 5, "900 K": -29}, "b": {"300 K": 31, "600 K": 21, "900 K": 44}, "c": {"300 K": 294, "600 K": 190, "900 K": 174}}, "undoped_conductivity_over_relaxation_time_1e18_per_ohm_m_s": {"300 K": 0.0093, "600 K": 0.27, "900 K": 1.1}, "undoped_conductivity_over_relaxation_time_by_axis_1e18_per_ohm_m_s": {"a": {"300 K": 0.015, "600 K": 0.45, "900 K": 1.8}, "b": {"300 K": 0.0045, "600 K": 0.14, "900 K": 0.55}, "c": {"300 K": 0.0079, "600 K": 0.23, "900 K": 0.9}}, "undoped_carriers_of_each_sign_per_cm3": {"300 K": 6.9e+16, "600 K": 2.4e+18, "900 K": 1.1e+19}, "fermi_level_above_the_conduction_band_bottom_eV": {"300 K": [-0.07, 0.0, 0.11, 0.39], "600 K": [-0.14, -0.07, 0.08, 0.38], "900 K": [-0.15, -0.12, 0.04, 0.36]}, "conductivity_mass_in_electron_masses": {"300 K": [0.6, 0.6, 0.63, 0.92], "600 K": [0.64, 0.64, 0.67, 0.95], "900 K": [0.7, 0.71, 0.73, 1.0]}, "seebeck_mass_in_electron_masses": {"300 K": [0.68, 0.68, 0.7, 0.98], "600 K": [0.71, 0.71, 0.74, 0.96], "900 K": [0.76, 0.76, 0.79, 0.94]}, "highest_power_factor_over_relaxation_time_1e10_W_per_m_K2_s": {"300 K": 4.0, "600 K": 11, "900 K": 21}, "doping_at_that_power_factor_per_cm3": {"300 K": 5e+19, "600 K": 2e+20, "900 K": 4e+20}, "seebeck_coefficient_at_that_power_factor_microvolt_per_K": {"300 K": -129, "600 K": -120, "900 K": -125}, "gap_of_these_bands_eV": 0.25}, "structure": {"cell": {"a": 4.317, "b": 14.662, "c": 10.981}, "sites": [["Ba", "4c", 0, 0.2485, 0.25], ["Cu", "4c", 0, 0.5344, 0.25], ["Sc", "4a", 0, 0, 0], ["Te", "4c", 0, 0.9328, 0.25], ["Te", "8f", 0, 0.3672, 0.5523]], "relaxed_in": "r²SCAN+rVV10", "starting_structure": "a calculated one, made by putting other elements into a structure from the Materials Project or the Crystallography Open Database and relaxing it with the learned potential PET-OMat"}, "ground_state": {"method": "r²SCAN+rVV10", "program": "dft", "energy_above_hull_meV_per_atom": 0, "magnetic_order": "none"}, "notes_on_the_results": {"notes": ["The undoped crystal's own electrons and holes change the coefficient by 10 μV/K or more up to 10¹⁸ per cm³ at 300 K, up to 10¹⁹ at 600 K and up to 10²⁰ at 900 K, and the second set's often at heavier doping and lower temperature too. Those values, of which some even have their sign reversed, hang on the gap, and on giving electrons and holes the same relaxation time. r²SCAN usually makes a gap too narrow. HSE06 gives these bands a gap of 0.60 eV.", "The bands have a gap of 0.25 eV, against a gap of 0.44 eV without spin–orbit coupling.", "Within 0.3 eV of their bottom, the conduction bands have minima at the zone-boundary point k = (0, 1, 0) (one valley). Here k is in the reciprocal axes of the conventional cell. Valleys with a barrier of under 15 meV between them count as one. Where two bands cross, the interpolation can make the crossing look like a valley.", "The sums count the calculated bands' states within 1.2 eV of the band edges, with BoltzTraP2's limit on the Fermi function's argument (fd._FD_XMAX) set to 60. For the second set, our script finds the mean squared velocity at each energy in bins of 0.005 meV, on up to eight randomly shifted k-meshes.", "BoltzTraP2 interpolated the bands from 194 k-points that symmetry leaves distinct, and misses further points near the edges by about 1 meV. The crystal's lattice planes lie up to 11.0 Å apart, so each k-point near a band edge was put on a line of 12 across the zone, at right angles to those planes. As a check, the sums were repeated with lines of half as many, and with a Fourier series that is smoother from one line to the next, and on a coarser mesh of the interpolated bands, each time with other random shifts. That changes the given tables of Seebeck coefficients and conductivities by 5% or less, with a coefficient's size taken as at least 86 μV/K and at most 500. Any that it changes by over 5%, or doesn't give, is null, as is an axis's coefficient wherever its conductivity is. So is any mass or power factor that rests on one, or itself changes by over 10%, or whose best doping isn't settled."]}, "run_times": {"this_property": ["r²SCAN single point, 2 runs (12 atoms): 7 s (48 k-points) and 11 s (120 k-points) on 4 vCPUs (AMD EPYC).", "r²SCAN single point with band energies (12 atoms, 80 k-points, bands at 71 k-points): 17 s on 16 vCPUs (AMD EPYC).", "r²SCAN single point with band energies (12 atoms, 80 k-points, bands at 15 k-points): 10 s on 4 vCPUs (AMD EPYC).", "r²SCAN+SOC single point with band energies, 3 runs (12 atoms, 81 k-points): from 28 s (bands at 28 k-points) to 52 s (bands at 58 k-points) on 16 vCPUs, summing to 2.0 min.", "r²SCAN+SOC single point with band energies (12 atoms, 81 k-points, bands at 107 k-points): 3.5 min on 16 vCPUs (Intel Xeon).", "BoltzTraP2, band interpolation and Boltzmann transport, 4 runs (12 atoms, 10 bands): from 8 s to 22 s (both of those: 194 irreducible k-points) on 4 vCPUs (AMD EPYC), summing to 48 s.", "BoltzTraP2, band interpolation and search for valleys (12 atoms, 10 bands, 93 irreducible k-points): 2 s on 4 vCPUs (Intel Xeon).", "Together these used 98 vCPU-minutes."]}}